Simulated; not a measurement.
{"formula": "PbNi3(P2O7)2", "space_group": "P2_1/c", "property": "refractive index and optical absorption", "method": {"name": "r²SCAN+U by independent particles, moved to HSE06's gap, without excitons, local fields, phonons or spin–orbit coupling", "program": "dft", "known_error": "We have no test on magnets, and in our tests on 54 other crystals with direct gaps over 1.2 eV, it missed the refractive index measured below the gap by 3% on average."}, "notes": ["In a magnet one shift for all transitions is crude, and those within an ion's own shell, which colour many such crystals, are missing. If p, d or f levels of Pb form a band edge, spin–orbit coupling mixes them, which can brighten a weak or forbidden transition, though not one that parity forbids, and can shrink the spread between polarisations.", "Spin–orbit coupling, which is left out, narrows the band gap by an estimated 0.06 eV, and may move the onsets by as much.", "The onsets share the error of HSE06's gap. In our tests on 44 magnetic insulators of 3d metals, HSE06 missed the measured gap, mostly an edge of absorption, by 0.7 eV on average, and was usually too wide.", "Coordinates of k are in the reciprocal axes of the conventional cell.", "The remaining notes are on the crystal's structure and ground state.", "In our tests on oxides of divalent Mn or Ni, the gap in r²SCAN with a U was mostly too narrow, by up to 1.8 eV.", "r²SCAN+U can choose the wrong magnetic order, or give one to a crystal that really has none."], "structure": {"cell": {"a": 7.443, "b": 7.697, "c": 9.482, "beta": 112.26}, "sites": [["Pb", "2a", 0, 0, 0], ["Ni", "2b", 0.5, 0, 0], ["Ni", "4e", 0.3169, 0.1257, 0.4744], ["P", "4e", 0.1038, 0.0582, 0.7001], ["P", "4e", 0.3892, 0.7032, 0.1942], ["O", "4e", 0.1011, 0.5227, 0.8101], ["O", "4e", 0.1269, 0.1776, 0.5814], ["O", "4e", 0.1815, 0.6297, 0.178], ["O", "4e", 0.2333, 0.1187, 0.8631], ["O", "4e", 0.3478, 0.624, 0.6121], ["O", "4e", 0.4736, 0.5745, 0.1135], ["O", "4e", 0.5016, 0.2101, 0.1338]], "relaxed_in": "r²SCAN+U (U = 2.4 eV on Ni)", "starting_structure": "a calculated one from the Materials Project"}, "values": {"refractive_index_at_long_wavelengths": 1.77, "electronic_permittivity": 3.15, "refractive_index_at_589_nm": 1.79, "refractive_index_at_589_nm_by_polarisation": {"along b": 1.79, "at 36° from a": 1.79, "at 14° from c": 1.81}, "birefringence_at_long_wavelengths": 0.02, "birefringence_at_589_nm": 0.021, "abbe_number": 53, "onset_of_direct_absorption_at_1_per_μm_eV": 5.63, "onset_above_band_gap_eV": 0.2, "onset_of_direct_absorption_at_10_per_μm_eV": 6.5, "direct_absorption_at_589_nm_per_μm": 0, "efficiency_of_an_ideal_solar_cell_0.5_μm_thick_by_direct_absorption_percent": 0.0}, "ground_state": {"method": "r²SCAN+U", "program": "dft", "energy_above_hull_meV_per_atom": 0, "magnetic_order": "antiferromagnetic"}, "notes_on_the_results": {"notes": ["Every transition is moved up by 1.22 eV, which makes the least direct gap 5.47 eV, as in HSE06. The band gap in HSE06 is 5.43 eV, and without phonons nothing is absorbed between the two.", "The transition across r²SCAN+U's least direct gap, at the zone-boundary point k = (0.5, 0, 0), is forbidden or nearly so: its Kane energy 2|p|²/m is under 0.01 eV. The first transition at that point whose mean Kane energy is 1 eV or more lies 1.85 eV higher.", "Some polarisation reaches 1 per μm at 5.54 eV, and at 5.67 eV all of them do, a spread of 0.14 eV. The first polarisation lies along b and the last along b, 0° apart. In between, the strongest absorption falls back to 0.88 per μm, at 5.58 eV.", "Up to 12 eV, the mean ε₂, smoothed by 0.1 eV, has a peak of 3.5 at 8.0 eV."]}, "run_times": {"this_property": ["HSE06 single point with band energies (44 atoms, 12 k-points, bands at 9 k-points, spin-polarised): 2.2 min on 16 vCPUs (AMD EPYC).", "r²SCAN+U single point with independent-particle optics (44 atoms, 80 k-points, 318 bands, k·p interpolation between the k-points, spin-polarised): 3.4 min on 16 vCPUs (AMD EPYC).", "r²SCAN+U single point with independent-particle optics (44 atoms, 80 k-points, 1 k-point for the optics, 100 empty bands, spin-polarised): 3.8 min on 16 vCPUs (AMD EPYC).", "Together these used 2.5 vCPU-hours."]}}